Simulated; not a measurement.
{"material": "amorphous Si₇₁Al₂₃B₆ oxide", "family": "silicate glasses and oxynitrides", "design": {"base": "Si", "second": "B", "second_percent": 6, "third": "Al", "third_percent": 23, "fourth": null, "fourth_percent": 0, "nitrogen": 0}, "nominal_atomic_percent": {"Al": 8.06, "B": 2.1, "O": 64.97, "Si": 24.87}, "method": "One cell of this glass, which learned potentials quenched from the melt and DFT then relaxed. One cell's values scatter about the glass's. Springs kept the hot anions from pairing. So fast a quench leaves more disorder than a real glass has, and the composition may really crystallise or unmix. VASP then calculated the cells in r²SCAN+rVV10 at one k-point, without spin. A cell counts as relaxed if no force is over 0.15 eV/Å. A learned potential proposes how the ions follow a strain or a field, and directions in which it slides are pinned. That can leave one cell's modulus a fifth too high. The moduli are Voigt's averages, an upper bound. Neighbours are counted within 1.32 times the cation's usual distance to its three nearest anions, and their means are over the cations. The mean bond length averages each kind of bond's median. The formation energy is from the elements' crystals and molecules, whose runs had their own cutoff and k-meshes, with no correction. The electrons' responses are plain r²SCAN's. The spectrum is of independent electrons on a finer mesh, with the empty bands raised by HSE06's shift. Tauc's line is fitted where α is 30,000 to 200,000 per cm, and no gap is given where it ends well below the cells' lowest transitions. The index is at 633 nm, from ε∞ in a finite field, with that spectrum's dispersion.", "check_against_measurements": {"summary": "Against measurements on dense films and bulk glasses of oxides and oxynitrides, this method's mean error, and its root-mean-square error in a change, were: density 1% low and 5% (45 cases); Young's modulus 18% low and 21% (29 cases); index 1% high and 3% (34 cases); dielectric constant κ 3% low and 37% (76 cases); Tauc gap 13% low and 23% (31 cases, and 1 with no value). Over amorphous materials of all sorts, they were 1% high and 2% for 50 bond lengths, and 1% high and 13% for 53 coordination numbers. No formation energy or thermal conductivity was compared.", "properties": {"density": {"bar": "met", "least_change_taken_as_resolved": "12%"}, "Young's modulus": {"bar": "missed, with an error in a change of 21% (23% among films), against a bar of 11% and 64% for predicting no change", "least_change_taken_as_resolved": "26%"}, "refractive index": {"bar": "missed, with an error in a change of 4.1% among films, against a bar of 3.5% and 19% for predicting no change", "least_change_taken_as_resolved": "7%"}, "dielectric constant κ": {"bar": "missed, with an error in a change of 37% (45% among films), against a bar of 15% and 90% for predicting no change", "least_change_taken_as_resolved": "57%"}, "Tauc gap": {"bar": "missed, with an error in a change of 23%, against a bar of 9% and 39% for predicting no change", "least_change_taken_as_resolved": "26%"}, "mean bond length": {"bar": "missed, with an error in a change of 2.7% among films, against a bar of 2% and 22% for predicting no change", "least_change_taken_as_resolved": "4%"}, "mean coordination number": {"bar": "missed, with an error in a change of 13% (15% among films), against a bar of 10% and 69% for predicting no change", "least_change_taken_as_resolved": "17%"}}}, "atoms_in_the_cell": {"Al": 8, "B": 2, "O": 65, "Si": 25}, "density_g_per_cm3": 2.21, "youngs_modulus_gpa": 60.755, "mean_coordination": 4.0, "mean_bond_length_angstrom": 1.644, "formation_energy_ev_per_atom": -2.955, "static_dielectric_constant": 3.942, "refractive_index": 1.47, "tauc_gap_ev": 7.24, "bulk_modulus_gpa": 35.56, "shear_modulus_gpa": 24.997, "electronic_dielectric_constant": 2.138, "hse06_gap_between_levels_at_gamma_ev": 6.67, "failures": [], "structure_from_the_learned_potential": {"cubic_cell_side_angstrom": 11.446, "positions_angstrom": {"Al": [[0.234, 9.829, 2.65], [3.947, 0.434, 10.212], [8.057, 0.681, 7.324], [3.544, 4.104, 3.384], [3.719, 0.73, 7.373], [5.479, 2.6, 8.127], [2.688, 5.14, 0.965], [6.792, 8.366, 4.14]], "B": [[10.987, 10.62, 0.035], [1.904, 3.977, 9.867]], "O": [[3.157, 6.348, 11.27], [6.807, 8.408, 5.859], [5.982, 0.769, 4.491], [6.655, 9.905, 3.405], [8.678, 8.189, 3.707], [3.994, 8.635, 10.381], [9.052, 3.245, 9.625], [7.12, 1.889, 8.369], [2.881, 1.223, 11.364], [5.962, 7.061, 3.38], [4.695, 3.018, 3.968], [8.246, 8.253, 8.09], [0.598, 5.923, 5.941], [2.985, 3.402, 1.802], [6.887, 3.095, 5.348], [3.305, 10.775, 9.046], [10.182, 9.496, 11.202], [8.997, 2.975, 3.576], [2.447, 4.486, 4.643], [9.46, 6.571, 6.529], [11.257, 7.09, 11.069], [0.842, 4.816, 10.023], [3.73, 8.239, 2.431], [10.399, 10.293, 3.723], [2.831, 3.832, 10.926], [11.044, 0.199, 10.57], [11.135, 10.545, 8.151], [0.22, 10.684, 1.166], [9.12, 0.72, 8.903], [7.497, 1.598, 11.078], [5.443, 4.157, 8.748], [8.813, 1.51, 6.028], [9.508, 5.733, 3.159], [2.084, 3.287, 8.735], [2.139, 1.287, 7.045], [3.876, 5.612, 2.386], [11.421, 1.767, 8.429], [3.609, 8.803, 4.923], [9.442, 5.938, 9.08], [11.426, 4.206, 4.013], [7.241, 10.642, 7.391], [5.352, 6.587, 9.687], [0.723, 3.405, 6.441], [5.411, 0.002, 11.002], [9.265, 4.219, 5.537], [8.934, 7.355, 1.048], [1.691, 9.674, 6.61], [5.401, 7.173, 0.796], [5.106, 2.494, 0.434], [7.381, 5.052, 10.386], [10.016, 4.852, 11.378], [1.583, 8.918, 9.177], [10.866, 8.13, 2.106], [6.322, 0.655, 1.933], [4.378, 1.507, 8.873], [4.893, 2.053, 6.532], [4.217, 10.772, 3.104], [3.752, 8.567, 7.676], [10.905, 8.01, 4.907], [7.178, 5.869, 7.871], [4.106, 10.849, 6.377], [11.33, 7.981, 7.509], [9.085, 9.653, 5.971], [0.96, 5.265, 1.171], [1.781, 9.761, 3.296]], "Si": [[10.314, 8.061, 0.459], [3.32, 9.466, 6.365], [6.306, 5.416, 9.177], [9.453, 7.226, 2.598], [0.081, 5.488, 11.307], [6.092, 1.149, 0.422], [8.585, 6.668, 7.887], [8.168, 1.919, 9.663], [10.793, 0.416, 9.004], [8.964, 4.799, 10.148], [5.555, 2.227, 5.022], [3.47, 2.595, 0.45], [1.231, 2.439, 7.619], [7.748, 9.218, 6.861], [3.199, 9.157, 9.096], [8.463, 2.824, 5.169], [9.834, 4.343, 3.987], [10.974, 7.066, 6.238], [0.72, 9.308, 7.856], [9.792, 9.169, 4.639], [4.469, 7.171, 10.907], [3.324, 9.44, 3.434], [0.991, 4.488, 5.267], [4.788, 7.029, 2.296], [5.785, 11.221, 3.213]]}}, "structure_relaxed_by_dft": {"cubic_cell_side_angstrom": 11.416, "positions_angstrom": {"Al": [[0.231, 9.816, 2.651], [3.934, 0.425, 10.186], [8.018, 0.67, 7.306], [3.542, 4.091, 3.369], [3.708, 0.696, 7.379], [5.453, 2.599, 8.101], [2.686, 5.13, 0.961], [6.775, 8.331, 4.146]], "B": [[10.964, 10.606, 0.035], [1.9, 3.981, 9.831]], "O": [[3.154, 6.347, 11.244], [6.763, 8.373, 5.865], [5.99, 0.764, 4.493], [6.644, 9.868, 3.407], [8.648, 8.169, 3.71], [3.989, 8.643, 10.37], [9.026, 3.242, 9.596], [7.093, 1.889, 8.338], [2.855, 1.209, 11.329], [5.971, 7.022, 3.369], [4.689, 2.997, 3.946], [8.226, 8.228, 8.084], [0.596, 5.91, 5.917], [2.976, 3.388, 1.799], [6.866, 3.095, 5.361], [3.301, 10.758, 8.989], [10.143, 9.49, 11.17], [8.954, 2.966, 3.563], [2.456, 4.49, 4.625], [9.421, 6.557, 6.488], [11.223, 7.086, 11.037], [0.836, 4.816, 9.993], [3.746, 8.22, 2.408], [10.362, 10.283, 3.713], [2.824, 3.83, 10.899], [11.023, 0.213, 10.535], [11.112, 10.526, 8.114], [0.237, 10.659, 1.162], [9.092, 0.718, 8.869], [7.473, 1.587, 11.042], [5.419, 4.144, 8.747], [8.784, 1.482, 6.007], [9.476, 5.72, 3.165], [2.085, 3.287, 8.701], [2.135, 1.263, 7.039], [3.884, 5.591, 2.371], [11.385, 1.778, 8.401], [3.623, 8.759, 4.901], [9.429, 5.918, 9.045], [11.4, 4.191, 3.989], [7.187, 10.609, 7.406], [5.334, 6.595, 9.643], [0.731, 3.391, 6.408], [5.39, 11.395, 10.982], [9.262, 4.19, 5.542], [8.894, 7.34, 1.046], [1.701, 9.628, 6.587], [5.414, 7.151, 0.783], [5.084, 2.475, 0.426], [7.359, 5.058, 10.365], [9.985, 4.849, 11.362], [1.583, 8.902, 9.158], [10.825, 8.122, 2.106], [6.317, 0.648, 1.934], [4.37, 1.504, 8.862], [4.864, 2.038, 6.518], [4.21, 10.751, 3.103], [3.757, 8.529, 7.659], [10.878, 8.01, 4.896], [7.159, 5.842, 7.843], [4.115, 10.81, 6.355], [11.291, 7.956, 7.497], [9.033, 9.639, 5.961], [0.962, 5.265, 1.175], [1.779, 9.72, 3.291]], "Si": [[10.272, 8.054, 0.454], [3.331, 9.425, 6.341], [6.284, 5.411, 9.152], [9.42, 7.209, 2.596], [0.08, 5.485, 11.282], [6.076, 1.134, 0.422], [8.564, 6.646, 7.858], [8.142, 1.918, 9.629], [10.764, 0.423, 8.971], [8.942, 4.794, 10.124], [5.54, 2.218, 5.019], [3.447, 2.582, 0.445], [1.232, 2.431, 7.592], [7.704, 9.19, 6.864], [3.198, 9.136, 9.07], [8.44, 2.808, 5.163], [9.806, 4.325, 3.978], [10.941, 7.051, 6.217], [0.718, 9.281, 7.832], [9.755, 9.161, 4.632], [4.466, 7.17, 10.875], [3.324, 9.409, 3.419], [0.995, 4.479, 5.242], [4.798, 7.002, 2.282], [5.782, 11.19, 3.215]]}}, "run_times": ["melt and quench on the learned potential PET-MAD-S 1.6 (with VASP's single points, to correct its pressure), 6 runs (97 to 100 atoms): 5,234 to 7,114 s each on 4 vCPUs (AMD EPYC).", "r²SCAN+rVV10 relaxation in VASP, 6 runs (97 to 100 atoms): 274 to 478 s each on 16 vCPUs (AMD EPYC, Intel Xeon).", "r²SCAN response to a field in VASP, 4 runs (100 atoms): 696 to 1,633 s each on 16 vCPUs (AMD EPYC, Intel Xeon).", "r²SCAN response to a field in VASP (again, by damped steps, as the Born charges had missed their sum rule), 2 runs (100 atoms): 873 to 2,419 s each on 16 vCPUs (Intel Xeon).", "r²SCAN+rVV10 force constants in VASP, 4 runs (100 atoms): 382 to 654 s each on 16 vCPUs (AMD EPYC, Intel Xeon).", "r²SCAN+rVV10 elastic constants in VASP, 6 runs (97 to 100 atoms): 630 to 1,080 s each on 16 vCPUs (AMD EPYC, Intel Xeon).", "HSE06 levels in VASP, 4 runs (100 atoms): 134 to 160 s each on 16 vCPUs (AMD EPYC, Intel Xeon).", "r²SCAN optical spectrum in VASP, 4 runs (100 atoms): 368 to 697 s each on 16 vCPUs (AMD EPYC, Intel Xeon).", "r²SCAN response to a field in VASP (again, by damped steps, as the Born charges had missed their sum rule), with no result: 1,264 s on 16 vCPUs (Intel Xeon)."]}